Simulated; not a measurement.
{"formula": "Sc3ZrO6", "space_group": "P2_1/m", "property": "phonon spectrum", "method": {"name": "harmonic phonons by finite displacements in r²SCAN", "program": "The DFT code for the forces and phonopy 4.13 for the interpolation, with our own scripts for the force constants and sums", "known_error": "In our tests on crystals that r²SCAN makes metals without moments, the entropy at 298 K was typically 2% from the measured one and at worst 13% too low (13 crystals), the highest optical frequency at Γ, without any longitudinal shift, typically 4% and at worst 14% (14), and the zone's boundary wasn't tested."}, "notes": ["The force constants are from frozen waves at 10 distinct wavevectors, on a superlattice that is at least 12 Å across.", "The electrons are smeared by 0.15 eV, which weakens any anomaly that comes from the Fermi surface.", "The sums over the modes are given whether or not the crystal survives to each temperature, and leave out anharmonicity, thermal expansion and the electrons' part.", "The k-points can move a metal's low modes far: in our tests a denser mesh raised one by half in one metal, and made a large imaginary one real in another.", "An instability that the Fermi surface causes between the calculated wavevectors could be missed, as could a weak one to a uniform strain.", "The Debye temperature is that of a Debye spectrum with the same mean frequency, and can lie far from the usual one, which rests on the sound waves.", "The dispersion's lines are in the reciprocal axes of the conventional cell, and run from Γ up to the wave that doubles the primitive cell. A point with * is interpolated, which is least sure for the lowest branches, and can make a real mode imaginary.", "Wavevectors q are in the reciprocal axes of the conventional cell."], "caution": "Some of these results are doubtful; see the notes after them.", "values": {"has_imaginary_modes": false, "highest_frequency_cm-1": 650, "optical_frequencies_at_gamma_cm-1": [105, 141, 142, 152, 159, 165, 172, 180, 187, 187, 198, 213, 216, 230, 258, 280, 302, 304, 313, 317, 326, 330, 339, 345, 362, 362, 367, 372, 375, 391, 402, 404, 404, 408, 408, 419, 428, 433, 444, 445, 445, 454, 468, 472, 474, 489, 512, 515, 522, 549, 557, 566, 568, 580, 618, 636, 646], "frequencies_at_zone_boundary_cm-1": {"q = (1/2, 0, 0)": [64, 78, 80, 104, 130, 135, 144, 158, 160, 165, 173, 176, 182, 190, 214, 221, 232, 262, 270, 291, 300, 305, 322, 337, 340, 345, 346, 363, 368, 369, 377, 380, 386, 396, 402, 405, 412, 415, 416, 426, 429, 449, 452, 454, 464, 469, 481, 488, 489, 509, 520, 533, 536, 545, 570, 572, 590, 622, 626, 650], "q = (0, 0, 1/2)": [81, 85, 91, 94, 120, 131, 139, 147, 157, 171, 189, 191, 200, 204, 206, 212, 217, 238, 275, 280, 298, 312, 327, 338, 341, 348, 351, 363, 369, 372, 379, 382, 385, 393, 400, 403, 405, 411, 421, 434, 446, 453, 453, 457, 458, 468, 479, 489, 494, 505, 506, 512, 537, 552, 573, 577, 611, 612, 634, 637], "q = (1/2, 0, 1/2)": [88, 89, 104, 114, 114, 127, 130, 139, 161, 169, 186, 187, 197, 199, 200, 207, 246, 255, 264, 280, 290, 304, 319, 335, 338, 341, 362, 367, 370, 374, 375, 381, 385, 392, 396, 398, 410, 416, 424, 427, 445, 450, 452, 455, 469, 474, 483, 485, 488, 509, 510, 527, 539, 554, 560, 579, 620, 622, 629, 631], "q = (0, 1/2, 0)": [100, 100, 159, 159, 178, 178, 189, 189, 202, 202, 228, 228, 238, 238, 249, 249, 272, 272, 304, 304, 319, 319, 330, 330, 344, 344, 361, 361, 372, 372, 387, 387, 392, 392, 405, 405, 415, 415, 433, 433, 446, 446, 453, 453, 472, 472, 477, 477, 505, 505, 522, 522, 538, 538, 545, 545, 582, 582, 611, 611], "q = (1/2, 1/2, 1/2)": [110, 110, 153, 153, 177, 177, 192, 192, 206, 206, 223, 223, 231, 231, 249, 249, 284, 284, 293, 293, 327, 327, 335, 335, 352, 352, 362, 362, 374, 374, 384, 384, 397, 397, 399, 399, 413, 413, 428, 428, 440, 440, 454, 454, 474, 474, 478, 478, 502, 502, 514, 514, 537, 537, 563, 563, 584, 584, 608, 608], "q = (1/2, 1/2, 0)": [112, 112, 154, 154, 176, 176, 187, 187, 211, 211, 226, 226, 240, 240, 252, 252, 262, 262, 299, 299, 325, 325, 342, 342, 343, 343, 364, 364, 371, 371, 380, 380, 392, 392, 399, 399, 415, 415, 431, 431, 440, 440, 462, 462, 467, 467, 474, 474, 504, 504, 526, 526, 538, 538, 560, 560, 579, 579, 607, 607], "q = (0, 1/2, 1/2)": [116, 116, 155, 155, 176, 176, 192, 192, 203, 203, 220, 220, 237, 237, 256, 256, 274, 274, 298, 298, 313, 313, 340, 340, 357, 357, 362, 362, 372, 372, 382, 382, 392, 392, 405, 405, 413, 413, 431, 431, 445, 445, 457, 457, 468, 468, 486, 486, 502, 502, 518, 518, 532, 532, 543, 543, 590, 590, 611, 611]}, "dispersion_cm-1": {"(ζ, 0, 0)": {"ζ = 0": [0, 0, 0, 105, 141, 142, 152, 159, 165, 172, 180, 187, 187, 198, 213, 216, 230, 258, 280, 302, 304, 313, 317, 326, 330, 339, 345, 362, 362, 367, 372, 375, 391, 402, 404, 404, 407, 408, 419, 428, 433, 444, 445, 445, 454, 468, 472, 474, 489, 512, 515, 522, 549, 557, 566, 568, 580, 618, 636, 646], "ζ = 1/4*": [38, 46, 83, 97, 131, 137, 144, 147, 165, 174, 174, 181, 189, 206, 215, 216, 234, 255, 281, 292, 297, 310, 325, 326, 339, 340, 348, 363, 364, 370, 375, 376, 389, 401, 402, 405, 406, 412, 423, 430, 431, 446, 447, 454, 458, 468, 469, 482, 489, 509, 515, 526, 547, 552, 566, 572, 584, 618, 633, 649], "ζ = 1/2": [64, 78, 80, 104, 130, 135, 144, 158, 160, 165, 173, 176, 182, 190, 214, 221, 232, 262, 270, 291, 300, 305, 322, 337, 340, 345, 346, 363, 368, 369, 377, 380, 386, 396, 402, 405, 412, 415, 416, 426, 429, 449, 452, 454, 464, 469, 481, 488, 489, 509, 520, 533, 536, 545, 570, 572, 590, 622, 626, 650]}, "(0, ζ, 0)": {"ζ = 0": [0, 0, 0, 105, 141, 142, 152, 159, 165, 172, 180, 187, 187, 198, 213, 216, 230, 258, 280, 302, 304, 313, 317, 326, 330, 339, 345, 362, 362, 367, 372, 375, 391, 402, 404, 404, 407, 408, 419, 428, 433, 444, 445, 445, 454, 468, 472, 474, 489, 512, 515, 522, 549, 557, 566, 568, 580, 618, 636, 646], "ζ = 1/4*": [103, 115, 152, 163, 166, 178, 186, 192, 199, 211, 214, 227, 229, 233, 244, 247, 274, 279, 295, 299, 310, 321, 328, 330, 335, 343, 348, 350, 358, 359, 371, 374, 382, 395, 398, 408, 411, 412, 422, 432, 433, 438, 445, 447, 467, 468, 484, 488, 499, 502, 515, 519, 532, 552, 563, 575, 578, 604, 614, 632], "ζ = 1/2": [100, 100, 159, 159, 178, 178, 189, 189, 202, 202, 228, 228, 238, 238, 249, 249, 272, 272, 304, 304, 319, 319, 330, 330, 344, 344, 361, 361, 372, 372, 387, 387, 392, 392, 405, 405, 415, 415, 433, 433, 446, 446, 453, 453, 472, 472, 477, 477, 505, 505, 522, 522, 538, 538, 545, 545, 582, 582, 611, 611]}, "(0, 0, ζ)": {"ζ = 0": [0, 0, 0, 105, 141, 142, 152, 159, 165, 172, 180, 187, 187, 198, 213, 216, 230, 258, 280, 302, 304, 313, 317, 326, 330, 339, 345, 362, 362, 367, 372, 375, 391, 402, 404, 404, 407, 408, 419, 428, 433, 444, 445, 445, 454, 468, 472, 474, 489, 512, 515, 522, 549, 557, 566, 568, 580, 618, 636, 646], "ζ = 1/4*": [46, 47, 84, 106, 124, 128, 144, 154, 155, 179, 186, 186, 190, 205, 213, 215, 233, 251, 269, 285, 298, 314, 326, 334, 337, 339, 350, 363, 367, 370, 376, 378, 393, 400, 402, 402, 405, 410, 423, 433, 436, 446, 448, 454, 459, 465, 468, 484, 489, 508, 514, 520, 541, 552, 566, 580, 589, 618, 636, 643], "ζ = 1/2": [81, 85, 91, 94, 120, 131, 139, 147, 157, 171, 189, 191, 200, 204, 206, 212, 217, 238, 275, 280, 298, 312, 327, 338, 341, 348, 351, 363, 369, 372, 379, 382, 385, 393, 400, 403, 405, 411, 421, 434, 446, 453, 453, 457, 458, 468, 479, 489, 494, 505, 506, 512, 537, 552, 573, 577, 611, 612, 634, 637]}}, "density_of_states": {"bin_width_cm-1": 40, "percent_of_modes": [0, 1, 2, 5, 8, 8, 5, 6, 10, 12, 10, 9, 8, 5, 4, 4, 0]}, "mean_frequency_cm-1": 364, "mean_frequency_by_element_cm-1": {"Sc": 284, "Zr": 197, "O": 432}, "debye_temperature_of_the_mean_frequency_K": 698, "widest_gap_cm-1": 0, "zero_point_energy_meV_per_atom": 67.7, "vibrational_free_energy_meV_per_atom": {"50 K": 68, "100 K": 67, "200 K": 61, "298 K": 47, "600 K": -30, "1000 K": -188}, "vibrational_entropy_J_per_K_mol_atoms": {"50 K": 0.4, "100 K": 2.7, "200 K": 9.7, "298 K": 16.5, "600 K": 31.5, "1000 K": 43.7}, "isochoric_heat_capacity_J_per_K_mol_atoms": {"50 K": 1.3, "100 K": 5.9, "200 K": 14.6, "298 K": 19.1, "600 K": 23.2, "1000 K": 24.3}, "isochoric_specific_heat_at_298_K_J_per_g_K": 0.593, "mean_on_site_force_constant_N_per_m": {"Sc": 248, "Zr": 240, "O": 188}, "rms_displacement_along_one_axis_at_298_K_Å": {"Sc": 0.062, "Zr": 0.058, "O": 0.068}, "rms_displacement_along_one_axis_at_0_K_Å": {"Sc": 0.04, "Zr": 0.033, "O": 0.052}, "rms_displacement_by_axis_at_298_K_Å": {"Sc": {"a": 0.066, "b": 0.059, "c": 0.062}, "Zr": {"a": 0.055, "b": 0.063, "c": 0.056}, "O": {"a": 0.067, "b": 0.07, "c": 0.067}}}, "structure": {"cell": {"a": 8.507, "b": 3.117, "c": 8.731, "beta": 107.01}, "sites": [["Sc", "2e", 0.0669, 0.25, 0.169], ["Sc", "2e", 0.3308, 0.25, 0.9165], ["Sc", "2e", 0.8217, 0.25, 0.4909], ["Zr", "2e", 0.451, 0.25, 0.3085], ["O", "2e", 0.0319, 0.25, 0.3929], ["O", "2e", 0.097, 0.25, 0.9338], ["O", "2e", 0.3848, 0.25, 0.5347], ["O", "2e", 0.5789, 0.25, 0.9077], ["O", "2e", 0.6867, 0.25, 0.2468], ["O", "2e", 0.762, 0.25, 0.7239]], "relaxed_in": "r²SCAN", "starting_structure": "a calculated one from the Alexandria database"}, "ground_state": {"method": "r²SCAN", "program": "dft", "energy_above_hull_meV_per_atom": 70, "magnetic_order": "none"}, "notes_on_the_results": {"notes": ["The zone's boundary is listed only where a wave doubles the cell. The softest mode there has 44% of its kinetic energy on Zr, 31% on Sc and 25% on O, and moves the atoms mostly along b.", "The spectrum has no gap wider than 6 cm⁻¹.", "It's calculated as a metal, without LO–TO splitting, so if the real crystal has a gap, the top of each band of modes may be too low."]}, "run_times": {"this_property": ["r²SCAN single point, 221 runs: from 18 s (20 atoms, 240 k-points) to 5.7 min (80 atoms, 60 k-points) on 16 vCPUs (AMD EPYC), summing to 5.8 h.", "phonopy, phonon spectrum and thermal properties from given force constants (20 atoms): 4 s on 4 vCPUs (AMD EPYC).", "phonopy, phonon density of states from given force constants (20 atoms): 2 s on 4 vCPUs (AMD EPYC).", "phonopy, phonon dispersion from given force constants (20 atoms): 2 s on 4 vCPUs (AMD EPYC).", "Together these used 93 vCPU-hours."]}}